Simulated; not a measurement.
{"title": "Cl₂ breaking the last Si–O back bond of (*O)SiF₃, on α-cristobalite SiO₂(101) with 4.9 NH₂ per nm² (after 2 HF)", "sort": "cleavage of the last back bond", "process": "chemical etching, by neutral molecules or atoms in a vacuum, with no ions, light or solvent", "equation": "(*O)SiF₃ + Cl₂(g) → *OCl + SiClF₃(g)", "notation": "A star marks an atom that is bound to the rest of the solid, a dot a dangling bond, and (g) one molecule or atom in the gas.", "surface": "α-cristobalite SiO₂(101) with 4.9 NH₂ per nm². On the reacting Si atom, F took the place of NH₂. The surface had already been through (*O)₃SiF + HF(g) → (*O)₂SiF₂ + *OH. Then came (*O)₂SiF₂ + HF(g) → (*O)SiF₃ + *OH. Each earlier step gave the lowest such product that a search found, whatever its barrier.", "molecules": ["Cl₂, chlorine"], "series": [{"series": "A molecule breaks one of a surface atom's bonds (the proton's relay: none; the surface: α-cristobalite SiO₂(101) with 4.9 NH₂ per nm²; the site: 1; the bond: to *O (a back bond); the atom's end groups: F₃; the atom's bonds to the solid: 1; the earlier steps: 2 × HF)", "what_changes": "the etchant", "here": "Cl₂"}, {"series": "A molecule breaks one of a surface atom's bonds (the etchant: Cl₂; the proton's relay: none; the atom's end groups: F₃; the atom's bonds to the solid: 1; the earlier steps: 2 × HF; the kind of bond: one to the solid)", "what_changes": "the surface and its site", "here": "α-cristobalite SiO₂(101) with 4.9 NH₂ per nm²; site 1; (*O)SiF₃; bond to *O (a back bond)"}, {"series": "A molecule breaks one of a surface atom's bonds (the etchant: Cl₂; the proton's relay: none; the surface: α-cristobalite SiO₂(101) with 4.9 NH₂ per nm²; the site: 1; the atom's end groups at first: F; the kind of bond: one to the solid; the earlier steps' gas: HF)", "what_changes": "the number of earlier steps on that atom", "here": "2, (*O)SiF₃, bond to *O (a back bond)"}], "method": {"slab": "The slab was cut from the bulk crystal, with two sheets of tetrahedra. Its lowest layers are held at the bulk's places, and their cut bonds are capped with H. Its top was annealed with the learned potential PET-MAD-S 1.6, and r²SCAN+rVV10 then chose among several forms. For this record DFT relaxed all but the 40 held atoms of the slab's 122 (Si₃₂N₇H₂₄O₅₆F₃), in a periodic cell of 12.86 by 12.86 Å at 99° (1.63 nm²) that is 25 Å high. The cell's sides and the held atoms' places were set beforehand, with our DFT code, another plane-wave PAW code.", "dft": "Plane-wave PAW DFT in VASP 6.6.1, with a cutoff of 500 eV, the Γ point alone, Gaussian smearing of 0.01 eV and a dipole correction. Each gas is one molecule in a box, at the same cutoff. The PAW datasets are VASP's Cl_h, F_GW_new, H_GW, N_GW_new, O_GW_new and Si, whose projectors are applied in real space on slabs. Structures were converged on r²SCAN+rVV10's own forces, to 0.03 eV/Å unless a doubt says otherwise, by our optimiser, in which a learned potential only chooses the next point. Each energy is then a single point from a fresh start, with its total moment held at a whole number. Where a closed shell on a slab had orbitals that polarise easily, or a narrow gap, a start with opposed moments was tried too, and a triplet if that won, if the gap was narrow or, in r²SCAN+rVV10, if one atom had filled and empty levels close together. A molecule with a small gap was tried at other total moments. Other methods began from r²SCAN+rVV10's moments, and on a slab kept an open shell's total. The lowest state is given, and that search can miss a lower one. The values in HSE06-D3(BJ), rev-vdW-DF2 and RPBE are such single points on r²SCAN+rVV10's structures, and not those methods' own minima or saddles. RPBE has no dispersion term, so can put a state that dispersion binds, as it does a large adsorbed molecule, far too high. Short launches in RPBE start each run, seed its spins, and print the charges of r²SCAN+rVV10's orbitals, which they then hold still. Their energies and forces, of which VASP can warn, aren't used. HSE06's exact exchange is on VASP's coarser grid (PRECFOCK = Fast), which by an estimate puts about 1% of such cases off by 0.02 to 0.05 eV, or over 10% of a small value.", "search": "Paths were searched with the potential PET-MAD (PET-MAD-S 1.6, learned from r²SCAN without spin), with D3(BJ) added. From 1 choice of reacting atoms it relaxed 155 poses with the bonds half made, tried to climb from 5 of them to saddles, and drove the bonds from 16 other starts, and found 4 paths, repeats included. 3 of the lowest paths were then tried in DFT. The record gives one that runs downhill from the gas if there is one, and otherwise the lowest, preferring those without side reactions. Each saddle has a negative curvature in DFT, and was followed down on both sides. A lower path, or another reaction altogether, may exist. Any barrier between the gas and the path's start wasn't searched for in DFT. Beside those counts, a second search from 24 new starts, with another learned potential, offered DFT one further path. The path that is given came from it. Paths that begin after some other reaction were refused. The lowest product was also sought by a second search, from new starts.", "clusters": "A value “on a cluster” is the slab's in HSE06-D3(BJ), plus the named method's less HSE06-D3(BJ)'s on H3Cl2F3OSi2, which is cut from each structure around the reacting atoms, with H on its 3 cut bonds. A gas is its own cluster. Those runs are PySCF's, all-electron and scalar-relativistic (X2C), with density fitting and no counterpoise correction. The functionals are in x2c-TZVPPall with added diffuse functions, and the VV10 and rVV10 terms are evaluated on densities that were converged without them. CCSD(T) is on restricted Hartree–Fock orbitals in x2c-TZVPPall, with a frozen core, and without the empty natural orbitals that MP2 and HSE06 hardly fill. MP2 adds those orbitals and the step to x2c-QZVPPall with diffuse functions, without extrapolating. Whatever the cluster leaves out, such as most of a molecule's binding by dispersion, stays the hybrid's. As a test of the cut, the change from r²SCAN+rVV10 to HSE06-D3(BJ) in the barrier differs by 0.13 eV between cluster and slab, or 4% of that value. In six steps of deposition, ωB97M-V's values on a cluster lay a mean 0.07 eV (6%) from its values on the whole slab in our DFT code, mostly binding more, and 0.19 eV (25%) for one adsorption.", "zero_point_terms": "They are harmonic, from the vibrations of 8 atoms at and around the reacting bonds, with all the others held. DFT's are from central differences of 0.03 Å, which soften the turning of an X–H, so that a free H₂'s or HF's reads up to about 200i cm⁻¹. "}, "known_errors": ["Where 17 saddles from the same search were set against experiments, mostly for small molecules on silicon and metals, r²SCAN+rVV10's energy from the gas was off by 0.38 eV on average (70% of their mean size), and too low in 16. Against seven measured activation energies of eliminations from silanes, halodisilanes and germanes in the gas, r²SCAN+rVV10 with zero-point terms was off by 0.18 eV on average (8%), and missed our mark on the changes between like reactions (0.28 eV off, or about 100% of their mean size). On those molecules ωB97M-V (7%) and CCSD(T) (5%) met our marks. The highest step of one atom's removal didn't predict the measured activation energies of eight whole etches of Si and SiO₂, and missed our mark. Three of those, all by halogens or their atoms, had a stage for which no path to a stable product was found, and the other five were off by 0.8 eV on average (about 80%). These checks, and any counts of repeated searches, are from calculations in our DFT code, another code. The quickest 26 of 28 steps that were searched afresh in both codes had the same sort of outcome, though in one a search found only a part of the path. Their r²SCAN+rVV10 barriers and other energies differed by a mean 0.018 eV (under 2%), and by at most 0.05 eV but for two reaction energies (0.13 and 0.28 eV), whose searches probably found different products. The other 2 weren't compared.", "In a random 44 steps with a whole barrier, a harder search from another seed moved that by a mean 0.04 eV (3%), and lowered no highest saddle by over 0.05 eV, but in two it found only a barrier 0.3 or 0.5 eV (5 or 48%) higher. Of eight with a partial or stray path, it lowered one by 1.05 eV (75% of those barriers' mean). Of 11 with no barrier, it gave a saddle in one. ", "Energies are electronic ones, extrapolated to no smearing, with no zero-point, thermal or entropy terms and no spin–orbit coupling. They hold for this slab and coverage, and the slab's size wasn't varied for this case.", "A surface that earlier steps prepared may not be in its lowest form. "], "doubts": ["In this step both of the molecule's halves form new bonds. A step in which one atom is taken and the rest escapes as a radical wasn't searched, and may be easier.", "Some of these results are doubtful; see the notes after them."], "reacting_bonds": {"mechanism_searched": "The reacting Si atom gains Cl, and the O atom from which it parts gains Cl.", "site_and_mechanism": "directly", "bonds_to_form": ["Si81–Cl123", "O85–Cl124"], "bonds_to_break": ["Cl123–Cl124", "Si81–O85"]}, "outcome": "One saddle was found on the path.", "values": [{"quantity": "barrier", "definition": "The energy of the saddle less that of the adsorbed complex. The path itself starts 0.06 eV above the latter, and no barrier between those two was calculated.", "eV": {"r²SCAN+rVV10": 3.19, "CCSD(T) on a cluster": 3.73, "HSE06-D3(BJ)": 3.35, "rev-vdW-DF2": 3.03, "RPBE": 3.11, "ωB97M-V on a cluster": 3.72}, "agreement": "The slab's 3 methods with dispersion span 0.32 eV, or 10% of r²SCAN+rVV10's value.", "zero_point_term_to_add_eV": {"r²SCAN+rVV10": -0.02}}, {"quantity": "saddle's energy from the gas", "definition": "The energy of the saddle less that of the reactants apart. It's negative where the saddle lies below the gas's level.", "eV": {"r²SCAN+rVV10": 2.65, "CCSD(T) on a cluster": 3.29, "HSE06-D3(BJ)": 2.95, "rev-vdW-DF2": 2.47, "RPBE": 2.98, "ωB97M-V on a cluster": 3.31}, "agreement": "The slab's 3 methods with dispersion agree on the sign, and span 0.48 eV, or 18% of r²SCAN+rVV10's value. RPBE, without dispersion, has the same sign as r²SCAN+rVV10.", "zero_point_term_to_add_eV": {"r²SCAN+rVV10": 0.01}}, {"quantity": "reverse barrier", "definition": "The energy of the saddle less that of the path's end.", "eV": {"r²SCAN+rVV10": 1.49, "CCSD(T) on a cluster": 1.97, "HSE06-D3(BJ)": 1.71, "rev-vdW-DF2": 1.31, "RPBE": 1.47, "ωB97M-V on a cluster": 2.07}, "agreement": "The slab's 3 methods with dispersion span 0.40 eV, or 27% of r²SCAN+rVV10's value.", "zero_point_term_to_add_eV": {"r²SCAN+rVV10": 0.01}}, {"quantity": "adsorption energy", "definition": "The energy of the adsorbed complex less that of the reactants apart. It's negative where the gas binds, before it reacts. Only places near the reacting sites were searched.", "eV": {"r²SCAN+rVV10": -0.55, "CCSD(T) on a cluster": -0.45, "HSE06-D3(BJ)": -0.4, "rev-vdW-DF2": -0.56, "RPBE": -0.13, "ωB97M-V on a cluster": -0.41}, "agreement": "The slab's 3 methods with dispersion agree on the sign, and span 0.16 eV, or 29% of r²SCAN+rVV10's value. RPBE, without dispersion, has the same sign as r²SCAN+rVV10.", "zero_point_term_to_add_eV": {"r²SCAN+rVV10": 0.02}}, {"quantity": "reaction energy", "definition": "The energy of the products apart less that of the reactants apart. It's negative where the step releases energy. The surface after was relaxed from this path's end, and may not be in its lowest form.", "eV": {"r²SCAN+rVV10": 1.52, "CCSD(T) on a cluster": 1.63, "HSE06-D3(BJ)": 1.56, "rev-vdW-DF2": 1.43, "RPBE": 1.2, "ωB97M-V on a cluster": 1.57}, "agreement": "The slab's 3 methods with dispersion agree on the sign, and span 0.13 eV, or 9% of r²SCAN+rVV10's value. RPBE, without dispersion, has the same sign as r²SCAN+rVV10.", "zero_point_term_to_add_eV": {"r²SCAN+rVV10": -0.02}}, {"quantity": "reaction energy before anything leaves", "definition": "The energy of the path's end less that of the reactants apart.", "eV": {"r²SCAN+rVV10": 1.16, "CCSD(T) on a cluster": 1.32, "HSE06-D3(BJ)": 1.24, "rev-vdW-DF2": 1.16, "RPBE": 1.51, "ωB97M-V on a cluster": 1.25}, "agreement": "The slab's 3 methods with dispersion agree on the sign, and span 0.08 eV, or 7% of r²SCAN+rVV10's value. RPBE, without dispersion, has the same sign as r²SCAN+rVV10.", "zero_point_term_to_add_eV": {"r²SCAN+rVV10": 0.0}}, {"quantity": "desorption energy of what leaves", "definition": "The energy of the products apart less that of the path's end. It includes the surface's relaxation afterwards, and no barrier to it was searched for.", "eV": {"r²SCAN+rVV10": 0.37, "CCSD(T) on a cluster": 0.31, "HSE06-D3(BJ)": 0.32, "rev-vdW-DF2": 0.27, "RPBE": -0.31, "ωB97M-V on a cluster": 0.33}, "agreement": "The slab's 3 methods with dispersion agree on the sign, and span 0.10 eV, or 27% of r²SCAN+rVV10's value. RPBE, without dispersion, has the opposite sign to r²SCAN+rVV10.", "zero_point_term_to_add_eV": {"r²SCAN+rVV10": -0.02}}], "rate_constants": {"about": "log₁₀ of rates in s⁻¹ over one saddle at one site, by harmonic transition-state theory. Each takes its method's energies, and r²SCAN+rVV10's quantum vibrations of the atoms that the zero-point terms cover, with those under 50 cm⁻¹ raised to that. The spread is that of the methods with dispersion. It isn't the whole error, since tunnelling, other paths, anharmonic motion and the other atoms' entropy are left out. None is given where a barrier is too low for the theory, or from a molecule that the method binds by under 3kT. They haven't been checked against measurements, and aren't rates of growth or etching.", "tables": [{"of": "From the gas over the saddle. It's for a free site and an ideal gas at 1 Torr, and holds while adsorbed molecules mostly desorb again. None is given where they would mostly fill the site.", "rates": [{"celsius": 25, "log10_per_second": {"r²SCAN+rVV10": -43.6, "CCSD(T) on a cluster": -54.4, "HSE06-D3(BJ)": -48.7, "rev-vdW-DF2": -40.5, "RPBE": -49.2, "ωB97M-V on a cluster": -54.8}, "spread_in_decades": 14.3}, {"celsius": 250, "log10_per_second": {"r²SCAN+rVV10": -24.1, "CCSD(T) on a cluster": -30.2, "HSE06-D3(BJ)": -27.0, "rev-vdW-DF2": -22.3, "RPBE": -27.3, "ωB97M-V on a cluster": -30.5}, "spread_in_decades": 8.2}, {"celsius": 600, "log10_per_second": {"r²SCAN+rVV10": -13.6, "CCSD(T) on a cluster": -17.2, "HSE06-D3(BJ)": -15.3, "rev-vdW-DF2": -12.5, "RPBE": -15.5, "ωB97M-V on a cluster": -17.4}, "spread_in_decades": 4.9}]}, {"of": "From the adsorbed complex over the saddle. The molecule can desorb instead, so this doesn't rank gases by how readily they react.", "rates": [{"celsius": 25, "log10_per_second": {"r²SCAN+rVV10": -41.7, "CCSD(T) on a cluster": -50.9, "HSE06-D3(BJ)": -44.4, "rev-vdW-DF2": -38.9, "RPBE": -40.4, "ωB97M-V on a cluster": -50.7}, "spread_in_decades": 12.0}, {"celsius": 250, "log10_per_second": {"r²SCAN+rVV10": -18.6, "CCSD(T) on a cluster": -23.8, "HSE06-D3(BJ)": -20.1, "rev-vdW-DF2": -17.0, "RPBE": null, "ωB97M-V on a cluster": -23.7}, "spread_in_decades": 6.8}, {"celsius": 600, "log10_per_second": {"r²SCAN+rVV10": -6.3, "CCSD(T) on a cluster": -9.4, "HSE06-D3(BJ)": -7.2, "rev-vdW-DF2": -5.4, "RPBE": null, "ωB97M-V on a cluster": -9.4}, "spread_in_decades": 4.0}]}, {"of": "Backwards from the path's end over the saddle. The molecule can desorb instead, so this doesn't rank gases by how readily they react.", "rates": [{"celsius": 25, "log10_per_second": {"r²SCAN+rVV10": -13.7, "CCSD(T) on a cluster": -21.7, "HSE06-D3(BJ)": -17.3, "rev-vdW-DF2": -10.5, "RPBE": null, "ωB97M-V on a cluster": -23.4}, "spread_in_decades": 12.9}, {"celsius": 250, "log10_per_second": {"r²SCAN+rVV10": -2.9, "CCSD(T) on a cluster": -7.4, "HSE06-D3(BJ)": -4.9, "rev-vdW-DF2": -1.1, "RPBE": null, "ωB97M-V on a cluster": -8.4}, "spread_in_decades": 7.3}, {"celsius": 600, "log10_per_second": {"r²SCAN+rVV10": 2.9, "CCSD(T) on a cluster": 0.2, "HSE06-D3(BJ)": 1.7, "rev-vdW-DF2": 4.0, "RPBE": null, "ωB97M-V on a cluster": -0.4}, "spread_in_decades": 4.4}]}]}, "notes": ["A separate search over sites and conformers found no product of this equation alone that lies more than 0.05 eV below this path's."], "states": {"about": "All of these are r²SCAN+rVV10's, unless a key names another method. An atom's number is its place in the cell, and a bonded neighbour is any atom within about 1.3 times the sum of the covalent radii, which at a saddle can be a mere contact. Energies count from the surface before the step, with any arriving gas far away. An imaginary wavenumber is from DFT's curvature along a direction that the optimiser's model gave, so its size is roughly a lower limit. A slab's gap and edges are those of the whole thin slab at its k-points, surface states and underside included, so they aren't the material's own. Where a molecule has no bound empty level, its LUMO is a state of its box. The dipole is the whole cell's, and is positive where its positive end is on top. Bader's charges are from VASP's smooth valence density, in basins that critic2 found, and in tests lay up to 0.23 e from those of our DFT code (about 6% of Si's, and 10% of H's). ", "in_order": [{"state": "the surface before the step", "is": "a minimum", "lengths_Å": {"Si81–O85": 1.58}, "bonded_neighbours_Å": {"Si81": "F121 1.57, F118 1.57, F119 1.58, O85 1.58", "O85": "Si81 1.58, Si61 1.64"}, "bader_charges_e": {"Si81": 3.28, "O85": -1.61}, "gap_eV": {"r²SCAN+rVV10": 5.47, "HSE06-D3(BJ)": 6.13}, "band_edges_from_the_vacuum_eV": {"r²SCAN+rVV10": {"highest_filled": -6.18, "lowest_empty": -0.7}, "HSE06-D3(BJ)": {"highest_filled": -6.96, "lowest_empty": -0.83}}, "dipole_e_Å": 1.01, "angles_deg": {"Si81–O85–Si61": 138}}, {"state": "the arriving gas", "is": "a molecule of Cl₂", "lengths_Å": {"Cl123–Cl124": 1.99}, "bonded_neighbours_Å": {"Cl123": "Cl124 1.99", "Cl124": "Cl123 1.99"}, "bader_charges_e": {"Cl123": 0.0, "Cl124": 0.0}, "homo_lumo_gap_eV": {"r²SCAN+rVV10": 3.5, "HSE06-D3(BJ)": 4.8}}, {"state": "the adsorbed complex", "is": "a minimum off the path, the lowest that was found with the gas whole, which may lie at another site", "energy_eV": -0.55, "lengths_Å": {"Cl123–Cl124": 2.11, "Cl123–N98": 2.36, "Cl123–H102": 2.63}, "bonded_neighbours_Å": {"N98": "H102 1.01, H106 1.02, Si74 1.73", "H102": "N98 1.01", "Cl123": "Cl124 2.11", "Cl124": "Cl123 2.11"}, "bader_charges_e": {"N98": -1.56, "H102": 0.47, "Cl123": -0.01, "Cl124": -0.21, "sum over the atoms from the gas": -0.22}, "gap_eV": {"r²SCAN+rVV10": 3.6, "HSE06-D3(BJ)": 4.79}, "dipole_e_Å": 0.34}, {"state": "the path's start", "is": "a minimum", "energy_eV": -0.48, "lengths_Å": {"Si81–Cl123": 4.67, "O85–Cl124": 4.69, "Cl123–Cl124": 2.1, "Si81–O85": 1.59}}, {"state": "the saddle", "is": "a saddle", "energy_eV": 2.65, "lengths_Å": {"Si81–Cl123": 3.05, "O85–Cl124": 1.86, "Cl123–Cl124": 2.32, "Si81–O85": 2.71}, "angles_deg": {"Cl124–Cl123–Si81": 43, "O85–Si81–Cl123": 92, "Cl123–Cl124–O85": 172, "Si81–O85–Cl124": 50}, "bonded_neighbours_Å": {"Si81": "F121 1.56, F118 1.56, F119 1.56, Cl124 2.09", "O85": "Si61 1.65, Cl124 1.86", "Cl123": "Cl124 2.32", "Cl124": "O85 1.86, Si81 2.09, Cl123 2.32"}, "bader_charges_e": {"Si81": 3.21, "O85": -1.13, "Cl123": -0.39, "Cl124": -0.06}, "gap_eV": {"r²SCAN+rVV10": 2.64, "HSE06-D3(BJ)": 3.81}, "dipole_e_Å": 0.85}, {"state": "the path's end", "is": "a minimum", "energy_eV": 1.16, "lengths_Å": {"Si81–Cl123": 2.0, "O85–Cl124": 1.68, "Cl123–Cl124": 3.64, "Si81–O85": 3.88}, "bonded_neighbours_Å": {"Si81": "F118 1.56, F121 1.56, F119 1.57, Cl123 2.00", "O85": "Si61 1.67, Cl124 1.68", "Cl123": "Si81 2.00", "Cl124": "O85 1.68"}, "bader_charges_e": {"Si81": 3.21, "O85": -1.02, "Cl123": -0.74, "Cl124": 0.2}, "gap_eV": {"r²SCAN+rVV10": 3.5, "HSE06-D3(BJ)": 4.94}, "dipole_e_Å": 1.17}, {"state": "the surface after the step", "is": "a minimum", "lengths_Å": {"O85–Cl124": 1.68}, "bonded_neighbours_Å": {"O85": "Si61 1.67, Cl124 1.68", "Cl124": "O85 1.68"}, "bader_charges_e": {"O85": -1.02, "Cl124": 0.19}, "gap_eV": {"r²SCAN+rVV10": 3.65, "HSE06-D3(BJ)": 5.07}, "band_edges_from_the_vacuum_eV": {"r²SCAN+rVV10": {"highest_filled": -6.02, "lowest_empty": -2.37}, "HSE06-D3(BJ)": {"highest_filled": -6.8, "lowest_empty": -1.74}}, "dipole_e_Å": 1.19}, {"state": "the leaving gas", "is": "a molecule of SiClF₃", "lengths_Å": {"Si81–Cl123": 2.0}, "bonded_neighbours_Å": {"Si81": "F121 1.57, F119 1.57, F118 1.57, Cl123 2.00", "Cl123": "Si81 2.00"}, "bader_charges_e": {"Si81": 3.22, "Cl123": -0.74}, "homo_lumo_gap_eV": {"r²SCAN+rVV10": 8.68, "HSE06-D3(BJ)": 9.22}}]}, "structures": {"about": "Positions in Å of the reacting groups and the atoms that hold them, with the vacuum along +z. The minima and saddles are r²SCAN+rVV10's. The slab is periodic in its plane, so two bonded atoms may be printed a cell apart.", "the path's start": "Si61 7.50 13.99 11.80; Si81 5.97 13.34 14.30; O85 6.51 13.17 12.82; F118 5.13 14.66 14.51; F119 7.16 13.44 15.33; F121 5.08 12.11 14.72; Cl123 9.66 12.18 16.93; Cl124 9.05 10.55 15.77", "the saddle": "Si61 7.48 14.00 11.81; Si81 5.74 13.50 15.30; O85 6.46 13.09 12.73; F118 5.36 14.78 14.50; F119 6.26 14.01 16.68; F121 4.50 12.56 15.48; Cl123 7.76 11.46 16.33; Cl124 7.18 12.37 14.28", "the path's end": "Si61 7.53 14.02 11.79; Si81 4.55 14.32 15.83; O85 6.54 13.06 12.74; F118 5.18 15.14 14.66; F119 3.30 15.12 16.35; F121 4.06 12.92 15.36; Cl123 5.85 14.15 17.34; Cl124 7.16 12.72 14.26"}, "notes_on_the_results": {"doubts": ["Its top sheet keeps the crystal's tilts. In r²SCAN+rVV10 another pattern of tilts is lower, by 9 meV for each NH₂.", "Another proposed path, which might be lower, came to nothing in DFT. A self-consistent calculation didn't converge."]}, "run_times": ["search for the lowest product with the learned potential PET-MAD and D3(BJ), 3 runs (120 to 124 atoms): 280 to 725 s each on 16 vCPUs (AMD EPYC).", "relaxations with the learned potential PET-MAD and D3(BJ) (122 atoms): 343 s on 8 vCPUs (AMD EPYC).", "search for the step's paths with the learned potential PET-MAD and D3(BJ) (124 atoms): 4,730 s on 16 vCPUs (AMD EPYC).", "starts for a second search with the learned potential PET-MAD and D3(BJ) (124 atoms): 305 s on 8 vCPUs (Intel Xeon).", "searches for saddles and their ends with a learned potential, and not DFT (124 atoms): 91 s on one shared H100.", "single points on a second search's paths with the learned potential PET-MAD and D3(BJ) (124 atoms): 80 s on 4 vCPUs (Intel Xeon).", "first guesses at the step's saddles with the learned potential PET-MAD and D3(BJ) (124 atoms): 438 s on 16 vCPUs (AMD EPYC).", "relaxations with a learned potential, and not DFT (119 atoms): 29 s on one shared H100.", "checks of the proposed structures with the learned potential PET-MAD and D3(BJ) (124 atoms): 41 s on 8 vCPUs (AMD EPYC).", "single points of a molecule or a capped cluster in HSE06-D3(BJ), ωB97M-V, r²SCAN+rVV10, in a triple-zeta basis, in PySCF, 7 runs (2 to 11 atoms): 11 to 82 s each on 8 vCPUs (AMD EPYC, Intel Xeon).", "CCSD(T) of a molecule or a capped cluster in a triple-zeta basis, with MP2 in a quadruple-zeta one, in PySCF, 4 runs (2 to 9 atoms): 8 to 88 s each on 8 vCPUs (AMD EPYC, Intel Xeon).", "CCSD(T) of a molecule or a capped cluster in a triple-zeta basis, with MP2 in a quadruple-zeta one, in PySCF, 3 runs (11 atoms): 209 to 406 s each on 16 vCPUs (AMD EPYC, Intel Xeon)."]}